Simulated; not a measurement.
{"formula": "Bi2CdO2Se2", "space_group": "P4_2/nmc", "property": "Bader charges", "method": {"name": "r²SCAN, with Bader's analysis of the density", "program": "our DFT code", "known_error": "In our tests on over 100 crystals, our DFT code's and VASP's mean charges of an element differed by 0.01 e in the median, and by about 0.3 e at most, in perchlorates, where our DFT code's match a calculation with all the electrons."}, "notes": ["A Bader charge is not an oxidation state: in a salt it's usually smaller, and in an alloy it also counts how the atoms share the space.", "Our own script averages the atoms' charges, and gives any maximum of the density on a bond between two like atoms of a non-metal or metalloid to those atoms.", "The values leave out spin–orbit coupling.", "The remaining notes are on the crystal's structure and ground state.", "Without spin–orbit coupling, the gap in r²SCAN of a compound of Pb, Bi or Po can be far wider than the real one, as it is in PbTe and Bi₂Te₃.", "With spin–orbit coupling a gap in r²SCAN is usually too narrow, so it needn't be nearer the real one than the gap without."], "values": {"mean_charges_e": {"Bi": 1.78, "Cd": 0.79, "O": -1.24, "Se": -0.94}, "mean_basin_volumes_Å3": {"Bi": 19.3, "Cd": 21.0, "O": 12.4, "Se": 31.0}}, "structure": {"origin_choice": 2, "cell": {"a": 3.947, "c": 18.782}, "sites": [["Bi", "4d", 0.25, 0.25, 0.0662], ["Cd", "2a", 0.75, 0.25, 0.75], ["O", "4c", 0.75, 0.25, 0.5008], ["Se", "4d", 0.25, 0.25, 0.345]], "relaxed_in": "r²SCAN", "starting_structure": "a calculated one, made by putting other elements into a structure from the Materials Project or the Crystallography Open Database and relaxing it with the learned potential PET-OMat"}, "ground_state": {"method": "r²SCAN", "program": "our DFT code", "energy_above_hull_meV_per_atom": 20, "magnetic_order": "none"}, "run_times": {"this_property": ["Our DFT code, r²SCAN single point with Bader charges (14 atoms, 128 k-points): 38 s on 4 vCPUs (Intel Xeon)."]}}